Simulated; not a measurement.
{"fragment": "cyclo[CH2CH2CH2CH2CH2CH2CH2CH2]", "formula": "C8H16", "face": "θ-CuAl₂(001)", "about": "Part of a network of reactions for the thermal atomic layer deposition of CuAl2 on itself. The slab was cut from the crystal at rev-vdW-DF2's lattice (a = 6.044, c = 4.870 Å), and is 7.1 Å thick, with its lowest 55% of atoms held and Al outermost. In rev-vdW-DF2 it had the lowest surface energy of 29 endings of 9 low-index faces that aren't polar, each in its smallest cell, at chemical potentials midway between those of the film's equilibria with its two neighbouring solids. In rev-vdW-DF2's tests of this slab with Cl, CO and an adatom, a finer k-mesh than the energies' moved an energy of adsorption by up to 0.07 eV (5.8%), a wider cell (where the site was the same) by 0.02 eV (1.8%), and more held layers by 0.10 eV (8.0%), where the percentages are of those energies' mean size. The film is taken to be this form of the crystal, though it may grow in another, or be amorphous.", "method": "Plane-wave PAW DFT. rev-vdW-DF2 made the structures and vibrations, from starts that learned potentials proposed, and r²SCAN+rVV10, optB88-vdW and RPBE are single points on those structures. optB88-vdW is close kin to rev-vdW-DF2, so their agreement shows little, and RPBE has no dispersion, so it binds large fragments too weakly. A star marks what is adsorbed. Each fragment is alone in its cell on a clean face, where a film that grows is crowded and rough. Energies are electronic, with no zero-point energy unless they say so. The slab is Al64Cu24, with its lowest 48 atoms held, in a cell of 1.46 nm² by 25 Å, with a dipole correction. Its k-mesh is 3×3 for structures and 3×3 for energies, which are extrapolated from a Gaussian smearing of 0.2 eV. Each energy had a search for lower electronic states. rev-vdW-DF2's also tested for a magnet, and the other methods have spin only where it found one. Free molecules and solids were relaxed in rev-vdW-DF2 too, in cells and meshes of their own, and each method has one cutoff for them and the slab. Atoms count as bonded within 1.22 times the sum of their covalent radii plus 0.1 Å, and hollows of different stacking aren't told apart. Wavenumbers are with the slab held still, so by the reduced mass the stretch of a bond to one of its atoms is too low, by up to about half where that atom is much the lighter.", "search": "The learned potential PET-MAD relaxed 112 starts, which were made by docking it at random sites. It then tried 96 changes to the lowest. Another learned potential relaxed 144 more starts. DFT relaxed 5 of the proposed structures.", "known_errors": ["Against 9 binding energies of H, O and small molecules on Ru, Rh and Ir, derived from measurements, the mean absolute error was 0.33 eV (29% of the mean size) in rev-vdW-DF2, 0.49 (43%) in r²SCAN+rVV10, 0.33 (29%) in optB88-vdW and 0.29 (25%) in RPBE. In rev-vdW-DF2, all of them were too strong. RPBE's error is mostly that of NH₃ and two alkanes, which it binds too weakly or not at all. In rev-vdW-DF2, 7 differences between them of over 0.2 eV (0.61 on average) were 25% off, and 100% had the right sign. So rev-vdW-DF2 missed our pass mark (0.2 eV and 25%, with differences under 50% off and 85% right in sign). Trends between faces are barely tested. No measured case had a halogen, a precursor or a large ligand, or was on Mo or a compound.", "A random 75 early fragments were searched again, about three times as hard and from another seed. In rev-vdW-DF2 that found a state over 0.1 eV lower (3% of a mean formation energy) in 6 of them, by at most 0.8 eV. The larger ones among them had had about 50 to 65 starts on PET-MAD, where later ones have 112."], "adsorption_energy_eV": {"reaction": "cyclo[CH2CH2CH2CH2CH2CH2CH2CH2](g) → cyclo[CH2CH2CH2CH2CH2CH2CH2CH2]*", "rev-vdW-DF2": -0.55, "r²SCAN+rVV10": -0.53, "optB88-vdW": -0.66, "RPBE": 0.23, "range": "0.89 eV, 181% of their mean size (0.13 eV without RPBE)", "signs": "differ, but only by RPBE's"}, "formation_energy_eV": {"reaction": "8 CH4(g) → cyclo[CH2CH2CH2CH2CH2CH2CH2CH2]* + 8 H2(g)", "rev-vdW-DF2": 4.92, "r²SCAN+rVV10": 5.65, "optB88-vdW": 4.8, "RPBE": 7.03, "range": "2.23 eV, 40% of their mean size (0.85 eV without RPBE)", "signs": "agree"}, "desorption": {"about": "Whole, by detailed balance with an ideal gas, assuming that every collision sticks with no barrier, on 15 sites a nm². It may react sooner. The adsorbate's atoms vibrate harmonically on a rigid slab, with imaginary modes and those under 50 cm⁻¹ raised to that, which understates the entropy of what is loosely bound.", "°C": [200, 300, 400], "rev-vdW-DF2_zero_point_change_on_adsorbing_eV": -0.01, "free_energy_of_adsorption_at_10_Pa_eV": {"rev-vdW-DF2": [0.67, 0.91, 1.15], "r²SCAN+rVV10": [0.68, 0.93, 1.17], "optB88-vdW": [0.55, 0.8, 1.04]}, "log10_rate_constant_per_s": {"rev-vdW-DF2": [11.0, 11.9, 12.4], "r²SCAN+rVV10": [11.2, 12.0, 12.6], "optB88-vdW": [9.8, 10.8, 11.6], "range": [1.4, 1.2, 1.0]}, "unbound_at_this_structure_or_too_weakly_bound_for_a_rate_in": ["RPBE"]}, "in_rev-vdW-DF2": {"bonded": "no bond to the slab", "bonds_to_the_slab_Å": "none, and the nearest contact is 2.64 Å", "own_bonds_Å": {"C1–C4": 1.53, "C4–C7": 1.54, "C7–C10": 1.54, "C10–C13": 1.53, "C13–C16": 1.53, "C16–C19": 1.54, "C1–C22": 1.53, "C19–C22": 1.54}, "bader_charge_e": -0.1, "bader_charges_e": {"C1": 0.05, "C4": 0.03, "C7": 0.05, "C10": 0.05, "C13": 0.04, "C16": 0.05, "C19": 0.05, "C22": 0.04}, "work_function_eV": {"clean": 4.06, "with_it": 3.87}, "largest_move_of_a_slab_atom_Å": 0.05, "wavenumbers_cm-1": "26 33 42 52 54 61 140 208 213 244 289 322 360 436 469 516 688 745 754 781 794 835 859 933 944 951 970 1032 1067 1075 1087 1099 1120 1149 1197 1214 1236 1240 1270 1276 1303 1318 1327 1329 1329 1348 1350 1351 1405 1420 1421 1425 1430 1438 1439 1464 2835 2855 2865 2879 2894 2896 2919 2923 2924 2929 2933 2937 2945 2950 2962 2975", "poses_and_their_eV_above_it_on_the_structures_mesh": [["no bond to the slab", 0.0], ["no bond to the slab", 0.02]], "structure_Å": "C1 0.00 0.00 3.76; H2 0.35 0.31 4.77; H3 0.60 0.59 3.04; C4 0.35 -1.48 3.57; H5 0.08 -1.80 2.54; H6 1.46 -1.56 3.61; C7 -0.25 -2.46 4.59; H8 -0.47 -1.93 5.53; H9 0.51 -3.22 4.86; C10 -1.49 -3.23 4.11; H11 -1.95 -3.75 4.97; H12 -1.15 -4.03 3.42; C13 -2.56 -2.43 3.37; H14 -2.11 -1.97 2.47; H15 -3.32 -3.13 2.98; C16 -3.30 -1.33 4.15; H17 -4.09 -0.94 3.49; H18 -3.82 -1.79 5.01; C19 -2.45 -0.14 4.64; H20 -1.91 -0.41 5.56; H21 -3.16 0.65 4.94; C22 -1.46 0.43 3.61; H23 -1.48 1.54 3.67; H24 -1.82 0.19 2.58"}, "run_times": ["a search for a fragment's poses with the learned potential PET-MAD (112 atoms): 568 s on 16 vCPUs (AMD EPYC).", "relaxations with a learned potential, and not DFT (112 atoms): 19 s on one shared H100.", "rev-vdW-DF2 relaxation of a slab, 6 runs (88 to 112 atoms): 45 to 497 s each on 16 vCPUs (AMD EPYC, Intel Xeon).", "rev-vdW-DF2 single point on a slab, with a search for lower electronic states, 3 runs (88 to 112 atoms): 29 to 243 s each on 16 vCPUs (AMD EPYC).", "r²SCAN+rVV10 single point on a slab, with a search for lower electronic states, 2 runs (88 to 112 atoms): 112 to 160 s each on 16 vCPUs (AMD EPYC).", "optB88-vdW single point on a slab, with a search for lower electronic states, 2 runs (88 to 112 atoms): 32 to 52 s each on 16 vCPUs (AMD EPYC).", "RPBE single point on a slab, with a search for lower electronic states, 2 runs (88 to 112 atoms): 34 to 60 s each on 16 vCPUs (AMD EPYC, Intel Xeon).", "rev-vdW-DF2 force constants of an adsorbate by finite differences in the DFT code, 4 runs (112 atoms): 857 to 2,175 s each on 16 vCPUs (AMD EPYC, Intel Xeon)."]}